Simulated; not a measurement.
{"formula": "Rb2NpBr2Cl4", "space_group": "I4/mmm", "property": "magnetic ground state among collinear orders", "method": {"name": "r²SCAN+rVV10", "program": "dft", "known_error": "On compounds of Ce, Yb and the actinides in our tests, it told rightly whether a magnet has a net moment or is an antiferromagnet in 29 of 41, and gave moments to 30 of 43 that have no magnetic order."}, "notes": ["The moments are spins alone, and a site's is that within a sphere whose radius is about 0.4 of its atom's shortest bond.", "The values with spin–orbit coupling rest on a further run, with no atom moved and the spins started along c. All the others leave it out. A small change in an actinide's spin doesn't show that the coupling matters little.", "A partly filled 5f shell has several states in r²SCAN, and a calculation can end in one that is up to 0.1 eV per atom above the lowest, with another gap and another ranking of the magnetic orders.", "The moments on neptunium are the spins alone, without the orbital moment, which opposes the spin and is usually as large or larger. The real moments on neptunium, and their order, may be quite different, or they may vanish.", "r²SCAN puts the filled 5f levels of neptunium too high and the empty ones too low, so the real gap may be much wider than r²SCAN's, as it was by 1.5 to 2 eV in our tests of three dioxides.", "With spin–orbit coupling a gap in r²SCAN+rVV10 is usually too narrow, so it needn't be nearer the real one than the gap without."], "caution": "Some of these results are doubtful; see the notes after them.", "structure": {"cell": {"a": 7.339, "c": 10.645}, "sites": [["Rb", "4d", 0, 0.5, 0.25], ["Np", "2a", 0, 0, 0], ["Br", "4e", 0, 0, 0.2593], ["Cl", "8h", 0.2494, 0.2494, 0]], "relaxed_in": "r²SCAN+rVV10", "starting_structure": "a calculated one from the Alexandria database"}, "values": {"magnetic_order": "antiferromagnetic", "kind_of_order_is_decided_in_this_method": false, "net_moment_μB_per_formula_unit": 0.0, "site_moments_μB": {"Np": [2.86, -2.86]}, "with_spin_orbit": {"sizes_of_spin_moments_μB": {"Np": 2.72}}, "without_it_on_the_same_k_points": {"sizes_of_spin_moments_μB": {"Np": 2.86}}, "list_of_orders_from_another_structure_or_filling": [{"order": "the ground state's order (spins opposed in none of the Np–Np pairs at 7.34 Å and all at 7.43 Å)", "energy_meV_per_magnetic_atom": -670}, {"order": "spins opposed in half of the Np–Np pairs at 7.34 Å and half at 7.43 Å", "energy_meV_per_magnetic_atom": -489}, {"order": "spins opposed in all of the Np–Np pairs at 7.34 Å and half at 7.43 Å", "energy_meV_per_magnetic_atom": -0.3}, {"order": "parallel spins", "energy_meV_per_magnetic_atom": 0}]}, "ground_state": {"method": "r²SCAN+rVV10", "program": "dft", "energy_above_hull_meV_per_atom": 7}, "notes_on_the_results": {"notes": ["By their coarse meshes of k-points, the list's energies can be several meV off.", "The runs in the list of orders had another structure, spin state or filling of the orbitals than the ground state, so their energies don't measure the coupling of its spins.", "Spins are parallel out to 7.34 Å, and opposed in all of the Np–Np pairs at 7.43 Å and in none at 10.38 Å. The spins form alternating (001) layers, 5.3 Å apart. With its spins parallel, the net moment is 3.00 μB per formula unit, which counts the spin outside the spheres too.", "This is the lowest state found from five collinear starts. The list's distances and energies, per Np, are from rougher runs with fewer k-points, on the structure to which parallel spins first relaxed. With the full k-points, and relaxed only where that promised a gain, this state lies 659 meV per Np below parallel spins. Relaxing this order promised next to no gain, so its structure is the one to which the parallel start relaxed. The list leaves out the state without moments, which lies at +1790.", "Its orders lie further apart than couplings of spins could put them, mostly by their fillings of the 5f orbitals, so the order is in doubt."]}}